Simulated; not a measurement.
{"formula": "Rb3PuV2O8", "space_group": "P-3m1", "property": "magnetic ordering temperature, exchange couplings and magnons", "method": {"name": "r²SCAN+U (U = 1 eV on Pu and 1 eV on V) fit to collinear orders' energies, with a classical Monte Carlo", "program": "The DFT code and UppASD 6.0.2", "known_error": "Our tests had too few crystals with such spins to give its error."}, "notes": ["These values belong to the calculated collinear order, which may well not be the real one, and another order would have others.", "The couplings are from the energies of collinear orders, with the relaxed crystal held. 6 runs were made, in cells of up to 28 atoms. The k-meshes have 18 to 36 points. The order's distortion, which is averaged out of the structure, is left out of these runs too. It lowers the calculated order, so the model can understate that order's stability and its ordering temperature.", "The Curie–Weiss temperature is much rougher than an ordering temperature, and can have the wrong sign where couplings compete.", "With the same couplings, quantum spins S would have mean-field and Curie–Weiss temperatures (S + 1)/S times as large as these classical ones.", "With a U the couplings and magnons may still be too strong. Classical spins order too low, which can hide that in the temperature.", "The remaining notes are on the crystal's structure and ground state.", "With spin–orbit coupling a gap in r²SCAN+U is usually too narrow, so it needn't be nearer the real one than the gap without.", "r²SCAN+U can choose the wrong magnetic order, or give one to a crystal that really has none."], "caution": "Some of these results are doubtful; see the notes after them.", "values": {"curie_temperature_K": null}, "structure": {"cell": {"a": 6.083, "c": 7.903}, "sites": [["Rb", "1a", 0, 0, 0], ["Rb", "2d", "1/3", "2/3", 0.3045], ["Pu", "1b", 0, 0, 0.5], ["V", "2d", "1/3", "2/3", 0.7525], ["O", "2d", "1/3", "2/3", 0.9611], ["O", "6i", 0.1782, 0.8218, 0.6767]], "relaxed_in": "r²SCAN+U (U = 1 eV on Pu and 1 eV on V)", "starting_structure": "a calculated one from the Alexandria database"}, "ground_state": {"method": "r²SCAN+U", "program": "dft", "energy_above_hull_meV_per_atom": 9, "magnetic_order": "ferromagnetic", "kind_of_order_is_decided_in_this_method": false}, "notes_on_the_results": {"notes": ["Because of the f moments of Pu, none of the figures below is given as a value.", "They are fitted to E = −Σ J e·e over pairs of unit vectors, so a positive J favours parallel spins. There are 2 couplings, out to 7.9 Å, which take in those of longer bonds. Of the couplings, 1 is too small to tell from none, and taken as none. The fit misses the energies by 0.00 meV per spin, where those energies span 0.47 meV per spin. The spins are Pu 5.0 μB, by the orders' net moments. Spin–orbit coupling is left out, and the functional describes the f moments of Pu badly, so what follows may be far from the truth.", "The chief couplings in meV, each with the first atom's number of such neighbours: Pu–Pu +0.12 (6 at 6.08 Å).", "All of one atom's couplings add up to: Pu +0.69 meV.", "In the model this order is stable against every small turn, so no spiral, canting or other order lies lower.", "In a classical Monte Carlo (UppASD) it orders at 1.3 K, against 2.7 K in mean field. In one direction its order has next to no stiffness, since its layers or chains are hardly coupled or since couplings cancel, and a lone layer or chain of such spins never quite orders. So the Monte Carlo's figure is only an estimate: the temperature at which the order spreads across the finite sample that was simulated, or across one of its layers. Whether and where the real crystal orders would depend on its anisotropy and on quantum fluctuations, which are left out. The Curie–Weiss temperature is +2.7 K for these classical spins.", "Magnons, by UppASD's linear spin-wave theory without anisotropy: their band is 0.42 meV wide, and some spins twist almost freely, at least in one direction, so no stiffness is given for the long waves.", "The remaining notes are on the crystal's structure and ground state.", "The ground state's moments on plutonium are the spins alone, without the orbital moments that spin–orbit coupling brings. The real moments on plutonium, and their order, may be quite different, or they may vanish.", "The magnetic order is undecided, since the lowest states are too close to rank with confidence.", "The gap depends on the order: in r²SCAN+U and on the same k-points, another state, with opposed spins and no net moment, has a gap that is 0.05 eV wider.", "An order of the f orbitals strains the crystal by up to 0.3% and shifts atoms by up to 0.02 Å, which is averaged out in the structure that is given."]}, "run_times": {"this_property": ["r²SCAN+U single point, 6 runs (28 atoms, spin-polarised): from 41 s (18 k-points) to 78 s (24 k-points) on 16 vCPUs (Intel Xeon), summing to 6.0 min.", "UppASD, classical Heisenberg Monte Carlo temperature scan with the model's ground state and spin waves (1 spin and 3 couplings per cell, supercells of some thousands of spins): 22 s on 16 vCPUs (AMD EPYC).", "Together these used 1.7 vCPU-hours."]}}